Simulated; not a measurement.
{"material": "Pmmn Cu₃Al(001) on Pm-3m ThTe(110)", "family": "joints between two conductors", "design": {"substrate": "ThTe", "film": "Cu3Al", "fit": 1}, "method": "One abrupt interface between two stoichiometric slabs in vacuum, at 0 K, with the film strained to the substrate. Indices are on the axes of each space group's standard setting. Each crystal was relaxed beforehand in r²SCAN+rVV10 in VASP. The learned potential PET-MAD ranked its faces and endings, and with D3 chose the arrangement, and but for magnetic metals and some other magnets set the film's thinning and inner displacements and each slab's far face, which DFT holds as they are. r²SCAN+rVV10 in our DFT code (PAW, 480 eV, dipole correction) relaxed up to 6 Å on each side of the interface, and the same atoms of each slab alone, for up to three pairs of endings. The values are those of the pair with the highest work of separation less the cost of its two cuts, which is the potential's less what the bare slabs gain in DFT.", "check_against_measurements": {"summary": "The works were compared with published values for 30 pairs. The 6 pairs of solid elements, whose values rest on estimated surface energies, were 0.27 J/m² off (root mean square), but the 24 of a metal on a carbide, nitride or boride, mostly measured as liquid drops and then raised by 28% (the median by which the solid metals' calculated surface energies exceed their liquids' measured surface tensions), were 1.3 J/m² too high on average, and their differences hardly beat predicting none (1.15 against 1.26 J/m²). The work functions of 41 faces, nearly all of elements, were 0.31 eV off, and 0.11 eV too low on average. Works between other compounds, and the distance, are unchecked. About a fifth of the library was added after this comparison: most of its magnets, ordered alloys and semimetals, every crystal of over 24 atoms, and those with Pr, Nd or a noble gas.", "properties": {"work of separation": {"bar": "missed, with an error in a change of 1.18 J/m², against a bar of 0.45 and 1.44 for predicting no change", "least_change_taken_as_resolved": "1.45 J/m²"}, "contact potential": {"bar": "missed, with an error in a change of 0.41 eV, against a bar of 0.30 and 0.82 for predicting no change", "least_change_taken_as_resolved": "0.45 eV"}}}, "warnings": ["Nothing tests whether the two crystals would react, or whether this interface could be grown. Other faces, endings or oxygen contents can give very different values."], "substrate": {"formula": "ThTe", "space_group": "Pm-3m", "lattice_lengths_A": [3.852, 3.852, 3.852], "face": "(110)", "cells_in_the_ending": 1, "outer_planes_before_relaxing": "ThTe, ThTe at 2.7 Å", "bare_work_function_eV": 2.61}, "film": {"formula": "Cu3Al", "space_group": "Pmmn", "lattice_lengths_A": [4.175, 5.096, 4.498], "face": "(001)", "cells_in_the_ending": 1, "outer_planes_before_relaxing": "Cu₂, CuAl at 0.8 Å, CuAl at 2.3 Å", "note": "The lattice lengths are the unstrained crystal's, and the bare levels the strained film's.", "bare_work_function_eV": 4.76}, "fit": "4 cells of Cu₃Al(001) on 4 of ThTe(110), with [110] along [1-11], in 83.9 Å² and 136 atoms; the film is strained by +1.8% and −3.1% in the plane and +0.9% along its normal", "values": {"work_of_separation_J_per_m2": 2.1, "shortest_distance_across_A": 2.65, "contact_potential_eV": 2.15}, "standard_errors": {}, "definitions": {"work_of_separation_J_per_m2": "The energy to part the interface into two relaxed slabs, with the film still strained.", "shortest_distance_across_A": "The shortest distance between an atom of the substrate and one of the film.", "contact_potential_eV": "The film's work function less the substrate's, on the bare faces that join."}, "search": ["the learned potential PET-MAD, with D3's dispersion, relaxed 32 placings of 2 pairs of endings, and has a work of separation of 2.26 J/m² for this one", "ThTe ends, before relaxing and in one cell of its face, in ThTe, ThTe at 2.7 Å", "Cu₃Al ends, before relaxing and in one cell of its face, in Cu₂, CuAl at 0.8 Å, CuAl at 2.3 Å"], "other_endings": ["in the same DFT with Cu₃Al ending in CuAl, Cu₂ at 0.8 Å, Cu₂ at 2.2 Å, which ranks 0.21 J/m² behind: contact potential +1.85 eV and work of separation 1.90 J/m² (its joined cell's furthest atom, of Cu, moved 0.41 Å)"], "bonding": "shortest distance across 2.65 Å (Cu–Te, the film's atom first); contacts within 1.17 times their covalent radii and 0.7 Å of both atoms' shortest: Cu–Te 4.8 per nm² at 2.65–3.13 Å, Cu–Th 13.1 per nm² at 2.73–3.30 Å, Al–Th 2.4 per nm² at 3.43–3.57 Å", "structure": {"cell_A": [[3.852, 5.448, 0.0], [-11.556, 5.448, 0.0], [0.0, 0.0, 38.4]], "symbols": "Th Te Th Te Th Te Th Te Th Te Th Te Th Te Th Te Th Te Th Te Th Te Th Te Th Te Th Te Th Te Th Te Th Te Th Te Th Te Th Te Cu Cu Cu Al Al Cu Cu Cu Cu Cu Cu Al Al Cu Cu Cu Cu Cu Cu Al Al Cu Cu Cu Cu Cu Cu Al Al Cu Cu Cu Cu Cu Cu Al Al Cu Cu Cu Cu Cu Cu Al Al Cu Cu Cu Cu Cu Cu Al Al Cu Cu Cu Cu Cu Cu Al Al Cu Cu Cu Cu Cu Cu Al Al Cu Cu Cu Cu Cu Cu Al Al Cu Cu Cu Cu Cu Cu Al Al Cu Cu Cu Cu Cu Cu Al Al Cu Cu Cu", "substrate_atoms": 40, "positions_from_the_learned_potential_A": [[-7.72, 5.46, 6.96], [-5.79, 8.18, 6.62], [-7.71, 8.17, 9.43], [-5.78, 5.45, 9.49], [-7.7, 5.45, 12.17], [-5.78, 8.17, 12.17], [-7.7, 8.17, 14.84], [-5.78, 5.41, 14.91], [-7.78, 5.29, 17.58], [-5.82, 8.06, 17.48], [-3.87, 5.46, 6.96], [-5.79, 2.73, 6.62], [-3.86, 8.17, 9.43], [-1.93, 5.45, 9.49], [-3.85, 5.45, 12.17], [-5.78, 2.72, 12.17], [-3.89, 8.12, 14.83], [-1.92, 5.44, 14.92], [-3.89, 5.28, 17.78], [-1.98, 8.12, 17.4], [-0.01, 0.01, 6.96], [1.92, 2.73, 6.62], [-0.01, 2.73, 9.43], [-9.64, 5.45, 9.49], [0.0, 0.0, 12.17], [1.93, 2.72, 12.17], [0.04, 2.75, 14.84], [-9.63, 5.45, 14.88], [0.06, 0.15, 17.62], [1.97, 2.8, 17.47], [-0.01, 5.46, 6.96], [-1.94, 2.73, 6.62], [-3.86, 2.73, 9.43], [1.92, 5.45, 9.49], [-0.0, 5.45, 12.17], [-1.93, 2.72, 12.17], [-3.85, 2.72, 14.84], [1.94, 5.47, 14.91], [0.06, 5.59, 17.76], [-1.86, 2.77, 17.44], [0.12, 1.52, 31.78], [-9.01, 7.64, 31.78], [-8.29, 10.02, 31.14], [-9.74, 5.26, 31.23], [-1.08, 1.17, 29.62], [-10.23, 7.3, 29.6], [-7.09, 10.37, 28.88], [-8.55, 5.6, 28.88], [0.13, 1.51, 27.42], [-9.03, 7.65, 27.42], [-8.3, 10.03, 26.65], [-9.75, 5.26, 26.63], [-1.08, 1.18, 25.21], [-10.23, 7.31, 25.19], [-7.11, 10.37, 24.45], [-8.53, 5.61, 24.45], [0.09, 1.51, 22.96], [-9.04, 7.64, 22.96], [-8.33, 10.01, 22.26], [-9.75, 5.27, 22.32], [-1.13, 1.12, 20.66], [1.28, 1.83, 20.66], [-7.06, 10.32, 20.19], [-8.56, 5.64, 20.19], [-5.65, 4.24, 31.78], [-3.23, 4.91, 31.78], [-2.51, 7.3, 31.14], [-3.96, 2.54, 31.23], [-6.86, 3.9, 29.62], [-4.45, 4.58, 29.6], [-1.31, 7.65, 28.88], [-2.77, 2.88, 28.88], [-5.65, 4.24, 27.42], [-3.25, 4.92, 27.42], [-2.52, 7.3, 26.65], [-3.97, 2.54, 26.63], [-6.86, 3.9, 25.21], [-4.45, 4.58, 25.19], [-1.31, 7.65, 24.4], [-2.76, 2.88, 24.39], [-5.62, 4.25, 22.97], [-3.23, 4.93, 22.95], [-2.5, 7.33, 22.21], [-3.97, 2.54, 22.14], [-6.81, 3.96, 20.68], [-4.43, 4.6, 20.7], [-1.32, 7.62, 19.91], [-2.8, 2.88, 19.93], [-0.84, 5.6, 31.78], [1.59, 6.28, 31.78], [-1.55, 3.22, 31.14], [0.86, 3.9, 31.23], [-2.04, 5.26, 29.62], [0.37, 5.94, 29.6], [-0.35, 3.56, 28.88], [2.05, 4.24, 28.88], [-0.83, 5.6, 27.42], [1.57, 6.28, 27.42], [-1.56, 3.22, 26.65], [0.85, 3.9, 26.63], [-2.04, 5.26, 25.21], [0.36, 5.94, 25.19], [-0.37, 3.56, 24.39], [2.04, 4.23, 24.42], [-0.84, 5.59, 22.95], [1.55, 6.27, 22.96], [-1.57, 3.2, 22.17], [0.84, 3.89, 22.15], [-2.03, 5.26, 20.63], [0.36, 5.92, 20.7], [-0.36, 3.52, 19.97], [2.06, 4.24, 19.86], [-6.62, 8.32, 31.78], [-4.19, 9.0, 31.78], [-7.33, 5.94, 31.14], [-4.92, 6.62, 31.23], [-7.82, 7.98, 29.62], [-5.41, 8.66, 29.6], [-6.12, 6.28, 28.88], [-3.73, 6.96, 28.88], [-6.61, 8.32, 27.42], [-4.21, 9.01, 27.42], [-7.34, 5.94, 26.65], [-4.93, 6.62, 26.63], [-7.82, 7.99, 25.21], [-5.41, 8.67, 25.19], [-6.13, 6.29, 24.43], [-3.71, 6.97, 24.41], [-6.62, 8.33, 22.97], [-4.18, 9.01, 22.98], [-7.32, 5.96, 22.28], [-4.93, 6.63, 22.21], [-7.82, 7.98, 20.69], [-5.37, 8.69, 20.69], [-6.11, 6.31, 19.92], [-3.71, 7.02, 20.08]], "relaxed_positions_A": [[-7.72, 5.46, 6.96], [-5.79, 8.18, 6.62], [-7.71, 8.17, 9.43], [-5.78, 5.45, 9.49], [-7.7, 5.45, 12.17], [-5.78, 8.17, 12.17], [-7.7, 8.17, 14.88], [-5.79, 5.42, 14.87], [-7.74, 5.34, 17.66], [-5.8, 8.12, 17.44], [-3.87, 5.46, 6.96], [-5.79, 2.73, 6.62], [-3.86, 8.17, 9.43], [-1.93, 5.45, 9.49], [-3.85, 5.45, 12.17], [-5.78, 2.72, 12.17], [-3.88, 8.14, 14.86], [-1.92, 5.44, 14.87], [-3.9, 5.36, 17.83], [-1.94, 8.14, 17.42], [-0.01, 0.01, 6.96], [1.92, 2.73, 6.62], [-0.01, 2.73, 9.43], [-9.64, 5.45, 9.49], [0.0, 0.0, 12.17], [1.93, 2.72, 12.17], [0.02, 2.75, 14.88], [-9.63, 5.45, 14.86], [0.05, 0.1, 17.68], [1.96, 2.77, 17.47], [-0.01, 5.46, 6.96], [-1.94, 2.73, 6.62], [-3.86, 2.73, 9.43], [1.92, 5.45, 9.49], [0.0, 5.45, 12.17], [-1.93, 2.72, 12.17], [-3.85, 2.72, 14.87], [1.94, 5.47, 14.88], [0.02, 5.52, 17.8], [-1.91, 2.75, 17.46], [0.12, 1.52, 31.92], [-9.01, 7.64, 31.92], [-8.29, 10.03, 31.28], [-9.74, 5.26, 31.37], [-1.08, 1.18, 29.76], [-10.22, 7.3, 29.74], [-7.09, 10.37, 29.02], [-8.54, 5.6, 29.02], [0.13, 1.52, 27.56], [-9.03, 7.65, 27.56], [-8.3, 10.03, 26.79], [-9.75, 5.27, 26.77], [-1.08, 1.18, 25.35], [-10.23, 7.31, 25.33], [-7.12, 10.37, 24.57], [-8.53, 5.61, 24.57], [0.08, 1.52, 23.08], [-9.04, 7.65, 23.08], [-8.32, 10.03, 22.35], [-9.75, 5.27, 22.43], [-1.13, 1.14, 20.75], [1.28, 1.83, 20.79], [-7.06, 10.34, 20.26], [-8.57, 5.63, 20.25], [-5.65, 4.24, 31.92], [-3.23, 4.92, 31.92], [-2.51, 7.3, 31.28], [-3.96, 2.54, 31.37], [-6.86, 3.9, 29.76], [-4.45, 4.58, 29.74], [-1.31, 7.65, 29.02], [-2.77, 2.88, 29.02], [-5.65, 4.24, 27.56], [-3.25, 4.93, 27.56], [-2.52, 7.31, 26.79], [-3.97, 2.54, 26.77], [-6.86, 3.9, 25.35], [-4.45, 4.59, 25.33], [-1.31, 7.64, 24.5], [-2.76, 2.89, 24.48], [-5.61, 4.25, 23.08], [-3.23, 4.94, 23.05], [-2.5, 7.32, 22.29], [-3.97, 2.54, 22.2], [-6.81, 3.95, 20.78], [-4.43, 4.61, 20.74], [-1.33, 7.63, 19.95], [-2.79, 2.89, 19.96], [-0.84, 5.6, 31.92], [1.59, 6.28, 31.92], [-1.55, 3.22, 31.28], [0.86, 3.9, 31.37], [-2.04, 5.26, 29.76], [0.37, 5.94, 29.74], [-0.34, 3.56, 29.02], [2.05, 4.24, 29.02], [-0.83, 5.6, 27.56], [1.57, 6.29, 27.56], [-1.56, 3.22, 26.79], [0.85, 3.9, 26.77], [-2.04, 5.27, 25.35], [0.36, 5.95, 25.33], [-0.37, 3.57, 24.49], [2.03, 4.24, 24.52], [-0.84, 5.59, 23.04], [1.54, 6.28, 23.07], [-1.57, 3.21, 22.24], [0.86, 3.9, 22.23], [-2.03, 5.27, 20.71], [0.36, 5.92, 20.72], [-0.35, 3.52, 20.06], [2.07, 4.25, 19.89], [-6.62, 8.33, 31.92], [-4.19, 9.0, 31.92], [-7.33, 5.94, 31.28], [-4.92, 6.62, 31.37], [-7.82, 7.99, 29.76], [-5.41, 8.67, 29.74], [-6.12, 6.29, 29.02], [-3.73, 6.97, 29.02], [-6.61, 8.33, 27.56], [-4.21, 9.01, 27.56], [-7.34, 5.95, 26.79], [-4.93, 6.63, 26.77], [-7.82, 7.99, 25.35], [-5.41, 8.67, 25.33], [-6.13, 6.29, 24.54], [-3.71, 6.96, 24.52], [-6.62, 8.34, 23.1], [-4.17, 9.01, 23.09], [-7.33, 5.95, 22.38], [-4.94, 6.63, 22.3], [-7.83, 7.99, 20.82], [-5.38, 8.7, 20.83], [-6.13, 6.29, 20.01], [-3.74, 7.02, 20.18]], "largest_force_eV_per_A": 0.047}, "run_times": ["structure search with the learned potential PET-MAD and D3 (136 atoms): 137 s on 16 vCPUs (Intel Xeon).", "r²SCAN+rVV10 relaxation of a slab in our DFT code, 5 runs (40 to 136 atoms): 78 to 758 s each on 16 vCPUs (AMD EPYC, Intel Xeon).", "r²SCAN+rVV10 single point of a slab in our DFT code, 2 runs (136 atoms): 784 to 1,309 s each on 60 vCPUs (AMD EPYC, Intel Xeon).", "r²SCAN+rVV10 single point of a slab in our DFT code, 3 runs (40 to 96 atoms): 158 to 260 s each on 16 vCPUs (AMD EPYC, Intel Xeon)."]}